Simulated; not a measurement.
{"formula": "C5H8NO8PSr2", "space_group": "P-1", "property": "Bader charges", "method": {"name": "r²SCAN+rVV10, with Bader's analysis of the density", "program": "our DFT code", "known_error": "In our tests on over 100 crystals, our DFT code's and VASP's mean charges of an element differed by 0.01 e in the median, and by about 0.3 e at most, in perchlorates, where our DFT code's match a calculation with all the electrons."}, "notes": ["Sites are numbered by element in the order of the structure's list, and are given only where an element's atoms differ by 0.05 e or more.", "A Bader charge is not an oxidation state: in a salt it's usually smaller, and in an alloy it also counts how the atoms share the space.", "Our own script averages the atoms' charges, and gives any maximum of the density on a bond between two like atoms of a non-metal or metalloid to those atoms.", "The remaining notes are on the crystal's structure and ground state.", "The gap in r²SCAN+rVV10 is typically 20 to 30% too narrow, by our tests."], "values": {"mean_charges_e": {"Sr": 1.69, "C": 0.75, "P": 3.66, "O": -1.41, "N": -1.09, "H": 0.2}, "charges_of_unlike_sites_e": {"C1": 1.73, "C2": 0.31, "C3": -0.33, "C4": 0.3, "C5": 1.73, "O1": -1.59, "O2": -1.3, "O3": -1.58, "O4": -1.3, "O5": -1.31, "O6": -1.58, "O7": -1.31, "O8": -1.33, "H1": 0.63, "H2": 0.63, "H3": 0.08, "H4": 0.05, "H5": 0.02, "H6": 0.06, "H7": 0.05, "H8": 0.06}, "mean_basin_volumes_Å3": {"Sr": 16.6, "C": 7.0, "P": 3.4, "O": 16.6, "N": 9.8, "H": 5.3}}, "structure": {"cell": {"a": 6.816, "b": 7.151, "c": 11.318, "alpha": 95.36, "beta": 103.65, "gamma": 95.05}, "sites": [["Sr", "2i", 0.0421, 0.1518, 0.3569], ["Sr", "2i", 0.3037, 0.6655, 0.4197], ["C", "2i", 0.2289, 0.4062, 0.1359], ["C", "2i", 0.293, 0.6045, 0.1083], ["C", "2i", 0.3611, 0.3835, 0.7813], ["C", "2i", 0.4853, 0.9109, 0.1976], ["C", "2i", 0.49, 0.9698, 0.6794], ["P", "2i", 0.1879, 0.3648, 0.6308], ["O", "2i", 0.048, 0.1769, 0.596], ["O", "2i", 0.0508, 0.9817, 0.8645], ["O", "2i", 0.0564, 0.5237, 0.6389], ["O", "2i", 0.1507, 0.2849, 0.0449], ["O", "2i", 0.2511, 0.3771, 0.246], ["O", "2i", 0.3209, 0.3822, 0.539], ["O", "2i", 0.3368, 0.851, 0.6377], ["O", "2i", 0.3677, 1.0015, 0.3734], ["N", "2i", 0.4515, 0.7078, 0.2091], ["H", "2i", 0.0221, 0.1106, 0.096], ["H", "2i", 0.1002, 0.0929, 0.9238], ["H", "2i", 0.1567, 0.6782, 0.0943], ["H", "2i", 0.2786, 0.342, 0.8492], ["H", "2i", 0.3379, 0.5934, 0.021], ["H", "2i", 0.3501, 0.9526, 0.1369], ["H", "2i", 0.3849, 0.0556, 0.8409], ["H", "2i", 0.4034, 0.5363, 0.8008]], "relaxed_in": "r²SCAN+rVV10", "starting_structure": "a measured one from the Crystallography Open Database"}, "ground_state": {"method": "r²SCAN+rVV10", "program": "our DFT code", "energy_above_hull_meV_per_atom": 146, "magnetic_order": "none"}, "notes_on_the_results": {"notes": ["The basins leave out 3% of the cell, where the density is under 0.001 electrons per bohr³."]}, "run_times": {"this_property": ["Our DFT code, r²SCAN+rVV10 single point with Bader charges (50 atoms, 80 k-points): 44 s on 16 vCPUs (AMD EPYC)."]}}